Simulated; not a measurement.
{"formula": "Y2GeRuO8", "space_group": "C2", "property": "Mössbauer parameters", "of": {"nucleus": "99Ru"}, "method": {"name": "r²SCAN", "program": "dft", "known_error": "In our tests its isomer shifts missed 11 measured ones by 0.06 mm/s on average, of a range of 1.9."}, "notes": ["The parameters are for atoms at rest. Velocities are for the γ ray of 89.4 keV. The coupling is eQVzz, for the excited level's tabulated quadrupole moment Q of +231 mb (Stone, IAEA, INDC(NDS)-0833, 2021).", "The hyperfine field rests on the calculated magnetic order, leaves out its orbital and dipolar parts, which can be as large, and isn't given as a value. In our tests on two oxides, with parallel spins, it was 0.9 and 2.9 times the measured one.", "The isomer shift is against Ru metal, from the density at the nucleus by a straight line that is fitted to the measured shifts of 11 sites. Four of those are complex ions, which we calculated in salts of our own choice. We haven't compared this nucleus's calculated couplings with measured ones.", "The gradients are those of the magnetic state, whose order, uneven filling of the orbitals or slight distortion can give a site a gradient or an asymmetry that the structure's symmetry forbids.", "The gradient at Ru depends on how its open d shell is filled, which spin–orbit coupling, left out here, can change. In our tests on four salts of Fe with nearly degenerate d orbitals, the splittings were mostly 1.6 to 3 times too large.", "The remaining notes are on the crystal's structure and ground state.", "r²SCAN can choose the wrong magnetic order, or give one to a crystal that really has none."], "caution": "The crystal's structure or ground state is in some doubt; see the notes after the results.", "structure": {"cell": {"a": 6.92, "b": 11.075, "c": 4.92, "beta": 131.24}, "sites": [["Y", "2a", 0, 0, 0], ["Y", "2b", 0, 0.2653, 0.5], ["Ge", "2a", 0, 0.5118, 0], ["Ru", "2b", 0, 0.724, 0.5], ["O", "4c", 0.1434, 0.8337, 0.4064], ["O", "4c", 0.1571, 0.4247, 0.9], ["O", "4c", 0.2183, 0.5976, 0.4112], ["O", "4c", 0.2259, 0.1712, 0.0533]], "relaxed_in": "r²SCAN", "starting_structure": "a guess, made by putting other elements into another crystal's structure, and relaxing or resizing it with learned potentials"}, "values": {"sites": {"Ru": {"isomer_shift_mm_per_s": 0.33, "quadrupole_coupling_mm_per_s": 1.04, "Vzz_1e21_V_per_m2": 13.5, "asymmetry": 0.16, "Vzz_axis": "along b", "contact_hyperfine_field_T": null}}}, "ground_state": {"method": "r²SCAN", "program": "dft", "energy_above_hull_meV_per_atom": 18, "magnetic_order": "antiferromagnetic"}, "notes_on_the_results": {"notes": ["At Ru the calculation gives a contact hyperfine field of size 29.2 T.", "By Löwdin's projections, Ru's d orbitals hold 5.88 electrons, and dxy + dx²−y² − (dxz + dyz)/2 − dz² is +0.11, with z along the axis of Vzz. These counts move charge from anions to cations, so they compare only between sites with like neighbours, and to about 0.03 electron. A positive imbalance makes Vzz more positive, but uneven p orbitals, which aren't counted, often outweigh it.", "The remaining notes are on the crystal's structure and ground state.", "Without a U, the gap in r²SCAN of a compound with moments on an open d shell can be several times too narrow.", "The ground state leaves out spin–orbit coupling, which is strong on Ru, and can change or remove the moments, and with them the order and any gap."]}, "run_times": {"this_property": ["r²SCAN single point with electric field gradients (24 atoms, 360 k-points, spin-polarised): 59 s on 16 vCPUs (AMD EPYC).", "r²SCAN single point (24 atoms, 360 k-points, spin-polarised): 90 s on 16 vCPUs (AMD EPYC).", "Together these used 40 vCPU-minutes."]}}